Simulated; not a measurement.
{"formula": "K2AgGeBr5", "space_group": "Cmc2_1", "property": "refractive index and optical absorption", "method": {"name": "r²SCAN+rVV10 by independent particles, moved to HSE06's gap, without excitons, local fields, phonons or spin–orbit coupling", "program": "dft", "known_error": "In our tests on 54 crystals with direct gaps over 1.2 eV, it missed the refractive index measured below the gap by 3% on average, while Abbe numbers were about a quarter too high, and absorption near the edge was often only half the measured."}, "notes": ["The onsets share the error of HSE06's gap. In our tests on 80 compounds of Cu or Ag, HSE06 missed the measured gap by 0.35 eV on average, and was usually too narrow.", "The remaining notes are on the crystal's structure and ground state.", "r²SCAN+rVV10 puts Cu's and Ag's filled d levels too high, so such a compound's gap is typically 1 to 2 eV too narrow, and can close."], "caution": "The crystal's structure or ground state is in some doubt; see the notes after the results.", "values": {"refractive_index_at_long_wavelengths": 1.99, "electronic_permittivity": 3.95, "refractive_index_at_589_nm": 2.06, "refractive_index_at_589_nm_by_polarisation": {"along a": 2.09, "along b": 2.05, "along c": 2.05}, "birefringence_at_long_wavelengths": 0.038, "birefringence_at_589_nm": 0.046, "abbe_number": 18, "onset_of_direct_absorption_at_1_per_μm_eV": 3.63, "onset_above_band_gap_eV": 0.68, "onset_of_direct_absorption_at_10_per_μm_eV": 4.41, "direct_absorption_at_589_nm_per_μm": 0, "efficiency_of_an_ideal_solar_cell_0.5_μm_thick_by_direct_absorption_percent": 0.8}, "structure": {"cell": {"a": 4.273, "b": 18.55, "c": 13.602}, "sites": [["K", "4a", 0, 0.1076, 0], ["K", "4a", 0, 0.1293, 0.381], ["Ag", "4a", 0, 0.4573, 0.2329], ["Ge", "4a", 0, 0.2125, 0.6724], ["Br", "4a", 0, 0.0545, 0.6224], ["Br", "4a", 0, 0.2816, 0.0339], ["Br", "4a", 0, 0.3018, 0.3148], ["Br", "4a", 0, 0.3541, 0.6868], ["Br", "4a", 0, 0.4967, 0.9114]], "relaxed_in": "r²SCAN+rVV10", "starting_structure": "a calculated one from the Alexandria database"}, "ground_state": {"method": "r²SCAN+rVV10", "program": "dft", "energy_above_hull_meV_per_atom": 25, "magnetic_order": "none"}, "notes_on_the_results": {"notes": ["Every transition is moved up by 0.83 eV, which makes the least direct gap 2.95 eV, as in HSE06. That is also its band gap.", "The transition across r²SCAN+rVV10's least direct gap, at Γ, is forbidden or nearly so: its Kane energy 2|p|²/m is under 0.01 eV. The first transition at that point whose mean Kane energy is 1 eV or more lies 1.29 eV higher.", "Direct absorption that is under 1 per μm, but can still matter in a thick piece, begins at the least direct gap of 2.95 eV.", "Some polarisation reaches 1 per μm at 3.62 eV, and at 4.04 eV all of them do, a spread of 0.42 eV. By axis, it is first reached at 3.92 eV along a, 4.04 eV along b and 3.62 eV along c.", "Up to 10 eV, the mean ε₂, smoothed by 0.1 eV, has peaks of 6.4 at 5.1 eV, 4.6 at 6.1 eV and 4.1 at 9.2 eV.", "Sunlight (AM1.5G) offers 2.1 mA/cm² above the band gap of 2.95 eV, of which a film 500 nm thick on a mirror, with no reflection at its front, absorbs 0.4. With only the radiative loss of a perfect absorber with that gap, a film's efficiency would be 0.8%.", "The remaining notes are on the crystal's structure and ground state.", "The crystal's relaxation moved far from the starting structure."]}, "run_times": {"this_property": ["HSE06 single point with band energies (18 atoms, 20 k-points, bands at 2 k-points): 20 s on 32 vCPUs (Intel Xeon).", "r²SCAN+rVV10 single point with independent-particle optics (18 atoms, 40 k-points, 20-point k-mesh for the optics, 181 bands, k·p interpolation between the k-points): 98 s on 4 vCPUs (Intel Xeon).", "r²SCAN+rVV10 single point with independent-particle optics (18 atoms, 40 k-points, 1 k-point for the optics, 34 empty bands): 57 s on 4 vCPUs (Intel Xeon).", "Together these used 21 vCPU-minutes."]}}